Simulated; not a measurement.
{"film": "amorphous Ga–Zn oxide (Ga:Zn = 2:1)", "defect": "two H in an oxygen vacancy", "method": "Plane-wave PAW DFT in VASP 6.6.1, with the potentials In_d, Ga_d_GW, Zn, O and H, at 450 eV, in a periodic amorphous cell of about 72 metal atoms, made self-consistent at the one k-point (¼, ¼, ¼). Each run begins with a rough one in PBEsol, which in a charged cell gives a BRMIX warning, as it starts from neutral atoms. Every run is a single point at a structure that r²SCAN relaxed in our DFT code, in a cell that a learned potential had quenched. A defect's structure is a minimum from a search about one site. It needn't be the lowest there, nor its charge the stable one. The cell has one defect for about 100 O, and a uniform background cancels any charge. Its O are matched to the perfect film's by the least movement, which also names any vacant site, and a distance from the defect is from the nearest of that site and its H. r²SCAN and LAK are meta-GGAs, and HSE06 is a screened hybrid. A shift is a core electron's binding energy, as XPS sees it, less its element's mean in the perfect cell. An initial-state shift has no hole, and is that of the depth of r²SCAN's 1s level, for the metals too. A shift with the hole comes from the cost in total energy of taking an electron from one atom's O 1s, In 3d, Ga 2p or Zn 2p shell and out of the cell, while the valence electrons relax, without spin, and the atoms and the other core electrons are held. That cost less the 1s level's depth is set against its mean over eight O, or two atoms of that metal, drawn at random from the perfect cell, and the difference is added to the initial-state shift. A defect's cell is aligned with the perfect one on the levels of the half of the atoms that lie furthest from the defect. The atoms described are any hydroxyl's O, the nearest metal to any H on metal and, where electrons are trapped, the nearby metal or pair of metals whose spheres gain most s electrons in r²SCAN. Beside an H, those must also match the metals that hold the electrons in our DFT code. If that leaves no O or no metal, the most changed one is added, which is that within 4 Å whose 1s level the defect moves most, up or down. In, Ga and Zn count as bonded to O within 2.65, 2.35 and 2.5 Å, and to H within 2.45, 2.2 and 2.25, and H to O within 1.3.", "film's_making": "The film is modelled by 8 cubic, periodic and stoichiometric cells of 168 atoms, with no surface and no hydrogen of their own. A learned potential cooled each from a melt, at 10 K/ps from 1,900 to 700 K, at no pressure. r²SCAN relaxed the cells to zero pressure, though a cube keeps a shear stress of about 1 GPa, and aged them: it put a vacancy (neutral, and +2) or a proton at each O, or a hydride beside each metal atom, relaxed, undid that and relaxed again, and kept any form that was over 0.04 eV lower with no O–O or metal–metal bond. A wider search can still find lower ones. A sputtered or ALD film isn't made so, and its structure may differ.", "known_errors": "An initial-state shift can have the wrong sign beside a defect: in our first 450 or so defects, r²SCAN's hole added 0.4 to 1.0 eV at a hydroxyl, and took 0.3 to 1.0 eV from a metal with trapped electrons, 0.2 ± 0.1 from a hydride's metal and 0.1 ± 0.2 from an O beside a vacancy. Beside a charged defect that was alone, with no free carriers, the shifts would be roughly 0.2 eV higher for each positive charge and lower for each negative one, which can be 100% of them, and that isn't added. The few drawn atoms leave the zero of the shifts with a hole unsure by about 0.04 eV, or 8% of a shift of 0.5 eV. In five defects' cells, a cutoff of 600 eV or four k-points moved r²SCAN's shifts by at most 0.01 eV, or 2% of their mean size. Between gases, such shifts were within about 5% of those of PySCF with all electrons, though each metal had only two or three gases. No larger cell was tried, and no second code has repeated a film.", "lab_check": "Against hydroxyls' measured O 1s shifts in eight crystalline hydroxides and oxyhydroxides, r²SCAN's were 14% (0.16 eV) off on average, mostly too small, which passes our bar of 25%. LAK's and HSE06's were 12% off. In amorphous InGaZnO₄, ZnGa₂O₄ and ZnAl₂O₄, seven separations of O 1s from a metal's line, less the same in that metal's own oxide, were 92% (0.23 eV) off in r²SCAN, which misses that bar, though the sources themselves scatter by 0.1 to 0.3 eV. The shifts of metal–metal bonds in GaSe and InSe had the right sign and were 33% too small, but are too few for a test. No shift at a vacancy or a hydride was checked.", "series": "XPS shifts: pairs of H in oxygen vacancies in amorphous Ga–Zn oxide (Ga:Zn = 2:1)", "cell": {"name": "cell 3, site 93", "atoms_with_no_defect": "Ga48 Zn24 O96", "side_Å": 12.69, "film's_density_g/cm³": 5.08}, "charge": "+2", "hydrogen_is": "one H on metal and a hydroxyl", "metals_about_the_vacant_site_in_the_perfect_film": "Ga2Zn2", "atoms_within_4_Å_of_the_defect_or_described_below,_by_their_numbers_in_this_cell,_xyz_in_Å": "the vacant site: 0.57 0.22 -0.49; H 167: 0.00 0.00 0.00; H 168: 0.60 2.81 -1.46; O 117: 0.58 2.49 -0.51; Ga 40: -0.81 1.26 -0.49; O 104: 0.96 3.17 -2.98; Zn 60: 0.00 -1.28 1.23; Ga 21: 0.99 -1.31 -2.15; O 110: 0.24 -2.24 -0.76; O 142: 0.64 0.29 -2.93; Zn 71: 2.14 4.50 -2.38; Zn 59: 2.47 1.77 -0.16; O 92: 2.47 0.42 1.30; O 141: -1.75 1.56 -2.04; O 90: -2.20 1.46 0.79; O 121: -2.45 -1.15 -0.53; O 113: -0.31 -0.01 2.77; Zn 69: 2.09 1.61 -3.51; O 129: 3.32 1.47 -1.90; O 145: 2.84 -1.40 -1.88; O 106: 2.83 3.60 0.61; Ga 19: -0.06 3.95 -4.32; Ga 28: -0.96 0.87 -3.57; O 93: 1.66 -2.44 1.47; O 152: 1.22 6.07 -1.63; Zn 65: -1.62 -2.98 -0.50; Ga 13: -3.37 -0.14 0.64; O 157: 0.57 2.50 2.32; Ga 36: 1.44 4.00 1.70; O 130: -1.31 -2.67 1.83; Zn 56: -2.68 3.17 -2.66; O 135: -1.64 4.53 -3.58; Ga 27: -1.13 1.71 2.93; Ga 39: 1.81 1.19 2.89; Ga 17: 3.15 -1.27 1.57; O 73: 0.18 5.24 1.25; O 149: 3.97 4.44 -2.05; O 83: -0.95 2.18 -4.88; Ga 15: 0.13 -6.30 -0.21; Zn 49: -2.86 -1.26 -2.40; Ga 38: 1.46 -3.66 0.06", "atoms": [{"line": "O 1s of atom 117", "is": "a hydroxyl's O", "neighbours_(and_how_many_O_each_metal_has)": "Ga at 1.86 Å (3 O), Zn at 2.05 Å (4 O); H at 1.005 Å", "from_the_defect_Å": 1.01, "in_the_perfect_film": "Ga at 1.85 Å (4 O), Ga at 1.98 Å (5 O), Zn at 2.15 Å (4 O), Zn at 2.23 Å (5 O)", "moved_from_there_Å": 0.56, "initial-state_shift_in_r²SCAN_eV": 0.26, "of_which_the_change_from_the_perfect_film_eV": 0.53, "shift_with_the_hole_eV": {"r²SCAN": 0.66, "LAK": 0.78, "HSE06": 0.66}}, {"line": "Ga 2p of atom 40", "is": "the nearest metal to an H on metal", "neighbours": "O at 1.83, 1.86 and 1.90 Å; H at 1.58 Å; nearest metal Ga at 3.10 Å", "from_the_defect_Å": 1.58, "in_the_perfect_film": "O at 1.82, 1.85, 1.85 and 1.96 Å; nearest metal Zn at 2.90 Å", "moved_from_there_Å": 0.5, "initial-state_shift_in_r²SCAN_eV": 0.37, "of_which_the_change_from_the_perfect_film_eV": 0.26, "shift_with_the_hole_eV": {"r²SCAN": 0.19, "LAK": 0.21, "HSE06": 0.18}}], "other_atoms_within_4_Å": {"columns": "the atom (and its neighbours), its distance from the defect in Å, its initial-state shift in r²SCAN, and the change in that from the perfect film, in eV", "rows": ["O 104 (GaZn2) 1.60 -0.42 0.69", "Zn 60 (4 O and 1 H, was 5 O) 1.78 0.58 0.46", "Ga 21 (4 O, was 5 O) 2.30 -0.14 0.27", "O 110 (Ga2Zn2) 2.38 -0.05 0.54", "O 142 (Ga2Zn, was Ga2Zn2) 2.45 0.26 0.30", "Zn 71 (4 O) 2.46 0.36 0.62", "Zn 59 (4 O, was 5 O) 2.46 0.36 0.16", "O 92 (Ga2Zn) 2.61 0.51 0.26", "O 141 (Ga2Zn) 2.72 0.01 -0.02", "O 90 (Ga3) 2.76 0.95 -0.13", "O 121 (GaZn2) 2.76 -0.28 0.03", "O 113 (Ga2Zn) 2.78 0.17 0.20", "Zn 69 (4 O) 2.81 -0.26 0.28", "O 129 (GaZn3) 3.07 0.28 0.15", "O 145 (Ga3) 3.11 -0.31 0.21", "O 106 (Ga2Zn) 3.15 0.26 0.47", "Ga 19 (5 O) 3.15 -0.29 0.32", "Ga 28 (4 O) 3.26 -0.08 0.10", "O 93 (Ga2Zn2) 3.29 0.28 0.23", "O 152 (Ga2Zn) 3.32 0.26 0.06", "Zn 65 (6 O) 3.43 0.21 0.18", "Ga 13 (4 O) 3.44 0.35 -0.07", "O 157 (Ga3) 3.46 0.51 0.10", "Ga 36 (4 O, was 5 O) 3.48 0.42 0.34", "O 130 (Ga2Zn2) 3.49 0.12 0.21", "Zn 56 (4 O) 3.51 -0.14 -0.04", "O 135 (GaZn2) 3.53 -0.55 0.05", "Ga 27 (4 O) 3.57 0.65 0.08", "Ga 39 (4 O) 3.61 0.14 0.13", "Ga 17 (4 O) 3.62 0.01 0.16", "O 73 (Ga3) 3.66 0.80 0.12", "O 149 (GaZn2) 3.79 -0.09 0.36", "O 83 (Ga3Zn) 3.81 0.48 0.21", "Ga 15 (4 O) 3.82 0.18 0.10", "Zn 49 (4 O) 3.93 -0.27 -0.01", "Ga 38 (5 O) 3.94 -0.06 0.25"]}, "initial-state_shifts_in_r²SCAN_of_the_cell's_94_O_other_than_a_hydroxyl's": {"mean_change_from_the_perfect_film_of_the_19_within_4_Å_eV": 0.21, "greatest_eV": {"here": 0.95, "at_the_same_sites_in_the_perfect_film": 1.07}, "number_over_+0.8_eV": {"here": 3, "at_the_same_sites_in_the_perfect_film": 4}}, "rough_addition_to_the_shifts_beside_the_defect_if_it_were_alone,_with_no_background_or_free_carriers,_as_a_point_charge_in_the_film's_calculated_static_permittivity_eV": 0.51, "mean_seconds_for_one_hole_on_16_vCPUs,_with_the_last_two_starting_from_r²SCAN's_orbitals": {"the start in PBEsol": 282, "r²SCAN": 347, "LAK": 380, "HSE06": 2906}, "run_times": ["r²SCAN ground state, with core levels and field gradients, in VASP, 2 runs (168 to 169 atoms): 657 to 660 s each on 16 vCPUs (AMD EPYC, Intel Xeon).", "single points with a core hole in r²SCAN, then LAK, then HSE06, in VASP, 2 runs (169 atoms): 3,180 to 4,654 s each on 16 vCPUs (AMD EPYC, Intel Xeon).", "LAK ground state, with core levels and field gradients, in VASP (169 atoms): 601 s on 16 vCPUs (Intel Xeon).", "HSE06 ground state, with core levels and field gradients, in VASP (169 atoms): 3,231 s on 16 vCPUs (AMD EPYC)."]}